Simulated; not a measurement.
{"formula": "Zr5NiSb9", "space_group": "P4/n", "property": "Mössbauer parameters", "of": {"nucleus": "121Sb"}, "method": {"name": "r²SCAN", "program": "dft", "known_error": "In our tests its isomer shifts missed 16 measured ones by 0.5 mm/s on average, and its quadrupole couplings missed 83 measured ones of various elements, three of them Sb's, by 10% in the median."}, "notes": ["The parameters are for atoms at rest. Velocities are for the γ ray of 37.13 keV. The coupling is eQVzz, for the ground level's tabulated quadrupole moment Q of −543 mb (Stone, IAEA, INDC(NDS)-0833, 2021). A site's number counts its element's sites in the structure's order.", "The isomer shift is against InSb, from the density at the nucleus by a straight line that is fitted to the measured shifts of 16 sites. In our tests that line put InSb itself at +0.47 mm/s, and not at zero. How well it ranks similar crystals hasn't been tested.", "Spin–orbit coupling is left out, which can move the gradients at and beside Sb. In our tests it moved some heavy elements' by next to nothing, and Bi's in Bi₂Se₃ by over half.", "Where the asymmetry is near 1, the signs and Vzz's axis say little."], "values": {"sites": {"Sb1": {"isomer_shift_mm_per_s": 0.61, "quadrupole_coupling_mm_per_s": -1.79, "Vzz_1e21_V_per_m2": 4.07, "asymmetry": 0, "Vzz_axis": "along c (towards a neighbouring Zr)"}, "Sb2": {"isomer_shift_mm_per_s": 0.28, "quadrupole_coupling_mm_per_s": 11.52, "Vzz_1e21_V_per_m2": -26.3, "asymmetry": 0.68, "Vzz_axis": "at 88° to its shortest bond (to Ni)"}, "Sb3": {"isomer_shift_mm_per_s": 0.44, "quadrupole_coupling_mm_per_s": 2.25, "Vzz_1e21_V_per_m2": -5.14, "asymmetry": 0.87, "Vzz_axis": "at 13° to its shortest bond (to Zr)"}}, "mean_isomer_shift_mm_per_s": 0.39}, "structure": {"origin_choice": 2, "cell": {"a": 8.866, "c": 8.813}, "sites": [["Zr", "2c", 0.25, 0.25, 0.2561], ["Zr", "8g", 0.047, 0.6471, 0.266], ["Ni", "2a", 0.25, 0.75, 0], ["Sb", "2c", 0.25, 0.25, 0.6092], ["Sb", "8g", 0.023, 0.165, 0.0008], ["Sb", "8g", 0.0511, 0.6515, 0.6166]], "relaxed_in": "r²SCAN", "starting_structure": "a calculated one from the Materials Project"}, "ground_state": {"method": "r²SCAN", "program": "dft", "energy_above_hull_meV_per_atom": 28, "magnetic_order": "none"}, "notes_on_the_results": {"notes": ["By Löwdin's projections, Sb1's valence shell holds 1.61 s and 3.59 p electrons, of which the p orbital along the axis of Vzz holds 1.19 electrons, and the two across it 1.20 each on average; Sb2's valence shell holds 1.61 s and 3.47 p electrons, of which the p orbital along the axis of Vzz holds 1.34 electrons, and the two across it 1.07 each on average; Sb3's valence shell holds 1.61 s and 3.57 p electrons, of which the p orbital along the axis of Vzz holds 1.21 electrons, and the two across it 1.18 each on average. These counts move charge from anions to cations, so they compare only between sites with like neighbours, and to about 0.03 electron. In our tests such counts followed large changes of a gradient, but not always those of about 10%. In a few test crystals an s electron was worth about −19 mm/s of shift, and a p electron +1."]}, "run_times": {"this_property": ["r²SCAN single point with electric field gradients, 2 runs (30 atoms): 38 s (96 k-points) and 46 s (128 k-points) on 16 vCPUs (AMD EPYC).", "r²SCAN single point (30 atoms, 128 k-points): 57 s on 16 vCPUs (AMD EPYC).", "Together these used 38 vCPU-minutes."]}}